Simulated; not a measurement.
{"formula": "V2RuIr5", "space_group": "Amm2", "property": "Bader charges", "method": {"name": "r²SCAN, with Bader's analysis of the density", "program": "our DFT code", "known_error": "In our tests on over 100 crystals, our DFT code's and VASP's mean charges of an element differed by 0.01 e in the median, and by about 0.3 e at most, in perchlorates, where our DFT code's match a calculation with all the electrons."}, "notes": ["Sites are numbered by element in the order of the structure's list, and are given only where an element's atoms differ by 0.05 e or more.", "A Bader charge is not an oxidation state: in a salt it's usually smaller, and in an alloy it also counts how the atoms share the space.", "Our own script averages the atoms' charges, and gives any maximum of the density on a bond between two like atoms of a non-metal or metalloid to those atoms.", "Electrons between the atoms, as in an electride, count as an atom's unless the density has a maximum there.", "The values leave out spin–orbit coupling."], "structure": {"cell": {"a": 4.318, "b": 5.407, "c": 9.397}, "sites": [["V", "2a", 0, 0, 0], ["V", "2b", 0.5, 0, 0.3351], ["Ru", "2a", 0, 0, 0.4989], ["Ir", "2b", 0.5, 0, 0.8346], ["Ir", "4d", 0, 0.2491, 0.2512], ["Ir", "4e", 0.5, 0.2491, 0.0826]], "relaxed_in": "r²SCAN", "starting_structure": "a calculated one from the Open Quantum Materials Database"}, "values": {"mean_charges_e": {"V": 1.36, "Ru": -0.05, "Ir": -0.53}, "charges_of_unlike_sites_e": {"Ir1": -0.46, "Ir2": -0.55, "Ir3": -0.55}, "mean_basin_volumes_Å3": {"V": 8.5, "Ru": 13.8, "Ir": 15.8}}, "ground_state": {"method": "r²SCAN", "program": "our DFT code", "energy_above_hull_meV_per_atom": 0, "magnetic_order": "none"}, "run_times": {"this_property": ["Our DFT code, r²SCAN single point with Bader charges (8 atoms, 864 k-points): 54 s on 4 vCPUs (AMD EPYC)."]}}